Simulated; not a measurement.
{"formula": "CaRhO3", "space_group": "Cmcm", "property": "surface energy and work function", "of": {"face": "(0 0 1)", "terminations": ["O, with Rh at 0.38 Å beneath it as cut", "CaO, with O at 1.44 Å beneath it as cut"]}, "method": {"name": "r²SCAN on a slab", "program": "dft", "known_error": "In our r²SCAN tests on four faces of Fe and Ni, work functions were 0.25 to 1.0 eV too low, and Fe's mean surface energy matched measurement; other magnets' are untested."}, "notes": ["The slab was started in the crystal's magnetic order, and no other was tried at the face.", "The surface stress is rough: in our test on one face of a metal, it went from 0.8 to 1.9 N/m with the mesh and the thickness.", "The moments are sizes, for each element's outermost atoms, however deep those lie. Each is within a sphere whose radius is about 0.4 of its atom's shortest bond, so a change in that bond at the face changes the value by that alone.", "The cut breaks 19.7 Ca–O (2.44 to 2.51 Å) and 6.6 Rh–O (1.97 Å) bonds per nm², for the two new faces together.", "The slab's two sides differ, so its energy and stress are their means, and any pair of numbers is in the order of the terminations.", "The slab is bare and stoichiometric. A learned potential (PET-OMat) chose its cut and starting positions, from which r²SCAN relaxed it, with its middle held. A reconstruction may have been missed, and no other thickness was tried.", "The remaining notes are on the crystal's structure and ground state.", "Without a U, r²SCAN can turn an insulating oxide or halide with moments into a metal.", "r²SCAN can give a metal moments that are too large, or that the real one lacks, and can choose the wrong order."], "caution": "The crystal's structure or ground state is in some doubt; see the notes after the results.", "values": {"mean_surface_energy_J_per_m2": 1.57, "work_function_eV": [5.78, 3.59], "mean_tensile_surface_stress_averaged_over_directions_N_per_m": -0.3, "outer_atoms_move_out_from_slab_middle_A": [{"O": 0.02}, {"Ca": -0.28, "O": 0.01}], "moment_within_spheres_of_topmost_atoms_μB": [{"Rh": 0.49}, {"Rh": 0.49}], "their_moment_within_spheres_in_the_crystal_μB": [{"Rh": 0.49}, {"Rh": 0.49}]}, "structure": {"cell": {"a": 3.107, "b": 9.788, "c": 7.288}, "sites": [["Ca", "4c", 0, 0.2504, 0.25], ["Rh", "4a", 0, 0, 0], ["O", "4c", 0, 0.9244, 0.25], ["O", "8f", 0, 0.3732, 0.5522]], "relaxed_in": "r²SCAN", "starting_structure": "a calculated one from the Materials Project", "slab": {"atoms": 20, "thickness_A": 14.6, "surface_cell": {"a": 3.11, "b": 5.13, "gamma": 72.4}}}, "ground_state": {"method": "r²SCAN", "program": "dft", "energy_above_hull_meV_per_atom": 0, "magnetic_order": "ferromagnetic", "kind_of_order_is_decided_in_this_method": false}, "notes_on_the_results": {"notes": ["The remaining notes are on the crystal's structure and ground state.", "The magnetic order is undecided, since the lowest states are too close to rank with confidence.", "The ground state leaves out spin–orbit coupling, which is strong on Rh, and can change or remove the moments, and with them the order and any gap."]}, "run_times": {"this_property": ["The learned potential PET-OMat, first guess at the structure, which DFT may not use (10 atoms): 8 s on 4 vCPUs (AMD EPYC).", "The learned potential PET-OMat, screening and relaxations of candidate slabs, 3 runs (at most 96 atoms): from 38 s (1 face) to 2.7 min (13 faces) on 16 vCPUs, summing to 4.6 min.", "r²SCAN relaxation in a fixed cell, 3 runs (spin-polarised, cell with vacuum): from 66 s (40 atoms, 36 k-points, 6 steps) to 1.9 min (70 atoms, 20 k-points, 5 steps) on 16 vCPUs (AMD EPYC), summing to 4.2 min.", "r²SCAN single point, 6 runs (spin-polarised): from 34 s (10 atoms, 1,782 k-points) to 3.2 min (70 atoms, 48 k-points, cell with vacuum) on 16 vCPUs (AMD EPYC), summing to 11 min.", "Together these used 5.1 vCPU-hours.", "These runs were for 3 cuts of its faces together."]}}